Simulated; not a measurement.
{"formula": "SrPd2Zn3", "space_group": "P6/mmm", "property": "optical response and colour of a metal", "method": {"name": "r²SCAN", "program": "dft", "known_error": "In our tests on 21 metals, its reflectance near 633 nm missed the measured one by 4 percentage points in the median, but by 19 to 28 in copper, TiN and AuAl₂, and in an earlier test by 38 in VN."}, "notes": ["The spectrum is that of independent particles, without local fields or spin–orbit coupling. The free electrons' damping isn't calculated, but taken as 0.1 eV. The transitions between bands are smeared by 0.1 eV, and their lifetimes, which would smooth peaks and dips, are left out.", "A reflectance is a flat surface's at normal incidence, and the colour is that of its mirror reflection in daylight. They and ε are means over polarisations. The film is free-standing and has that mean ε, and the sunlight is AM1.5G. The sphere is far smaller than the wavelength, and a value for a range is a mean over photon energy. The dip is the lowest clear local minimum from 390 to 750 nm, and its place is only rough.", "The lowest plasmon is taken as the first energy at which ε₁ rises through zero with an ε₂ under 2, or under 5 if that zero is sharp. The strongest peak of energy loss can lie far higher. Over 8 eV ε₁ often grazes zero, so the plasmon can be many eV wide, and another zero could have counted. Its energy hasn't been tested against measurement."], "structure": {"cell": {"a": 5.535, "c": 4.143}, "sites": [["Sr", "1a", 0, 0, 0], ["Pd", "2c", "1/3", "2/3", 0], ["Zn", "3g", 0.5, 0, 0.5]], "relaxed_in": "r²SCAN", "starting_structure": "a calculated one from the Open Quantum Materials Database"}, "values": {"unscreened_plasma_energy_of_free_electrons_eV": 6.2, "least_unscreened_plasma_energy_over_polarisations_eV": 5.17, "polarisation_of_plasmon_and_onset": "along c", "lowest_plasmon_eV": 11.66, "interband_onset_eV": null, "reflectance_percent": {"450 nm": 43, "550 nm": 71, "633 nm": 73, "650 nm": 72}, "permittivity_at_633_nm": {"ε1": -13, "ε2": 10}, "dip_in_reflectance": {"wavelength_nm": 410, "reflectance_percent": 38}, "interband_ε2": {"0.5 eV": 54, "0.75 eV": 31, "1 eV": 20, "1.25 eV": 17, "1.5 eV": 15, "2 eV": 8.8, "3 eV": 5.8, "5 eV": 5.2}, "plasmonic_quality_−ε1/ε2_at_633_nm": 1.3, "colour_CIELAB": {"L*": 87, "a*": -6, "b*": 23, "C*": 24}, "sunlight_absorbed_by_an_opaque_piece_percent": 30, "daylight_through_a_10_nm_film_percent": 46, "width_of_hyperbolic_range_eV": 0.0, "absorption_of_a_small_sphere_in_water_um2_per_um3": {"400 to 700 nm": 32, "700 to 1350 nm": 4.6}, "mean_interband_ε2_from_800_to_2500_nm": 25}, "ground_state": {"method": "r²SCAN", "program": "dft", "energy_above_hull_meV_per_atom": 0, "magnetic_order": "none"}, "notes_on_the_results": {"notes": ["The free electrons' plasma energy is 6.20 eV (5.2 across c and 7.9 along c). The plasmon is given for light polarised along c, where the crystal conducts best. That polarisation's ε₁ first rises through zero at 6.69 eV, but with an ε₂ of 2.4 that is too damped to count as a plasmon. With such a loss a zero counts only if its width is under a fifth of its energy, and this one's width is more than that energy. The lowest zero that is sharp, or has little loss, is the plasmon at 11.66 eV.", "Up to 8 eV, the mean ε₂ of the transitions between bands has a local peak of 6.5 at 3.6 eV. For light polarised along c, the ε₂ of the transitions between bands is already over 1 at 0.3 eV, the lowest energy that is looked at, so no onset is given. A clear window, in which it stays under 1 just above the plasmon, is looked for only where the plasmon lies under 5 eV.", "At 633 nm, by axis, ε is −9.9 + 10i across c and −20 + 9.9i along c. Depending on the polarisation, it reflects 68% across c and 83% along c, a contrast of 16 points by the unrounded values.", "Between 0.5 and 5 eV, a small sphere of it in water absorbs with its most prominent peak at 2.70 eV, where its cross-section for each volume is 50 μm² per μm³ and ε is −5.7 + 4.4i for the polarisation that absorbs most. By 5 eV that cross-section has risen further, to 94. The sphere's plasmon needs ε₁ near −3.5 and a small ε₂.", "From 2.88 eV to 4.68 eV, ε₁ is negative for one polarisation and positive for another, and that is the widest of several such stretches. But to count as hyperbolic it has to be larger in size than ε₂ in both, and no such range is 0.05 eV wide. Within that stretch it comes nearest at 3.16 eV, where ε is 1.4 + 5.9i across c and −5.5 + 7.0i along c."]}, "run_times": {"this_property": ["r²SCAN single point with independent-particle optics (6 atoms, 704 k-points, 48 empty bands): 8.3 min on 4 vCPUs (AMD EPYC)."]}}